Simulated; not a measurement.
{"formula": "CsGd(SeO4)2", "space_group": "P-3", "property": "refractive index and optical absorption", "method": {"name": "r²SCAN by independent particles, moved to HSE06's gap, without excitons, local fields, phonons or spin–orbit coupling", "program": "dft", "known_error": "We have no test on magnets, and in our tests on 54 other crystals with direct gaps over 1.2 eV, it missed the refractive index measured below the gap by 3% on average."}, "notes": ["In a magnet one shift for all transitions is crude, and those within an ion's own shell, which colour many such crystals, are missing. r²SCAN misplaces the f levels of Gd, so the transitions from or to them are unreliable.", "The onsets share the error of HSE06's gap. In our tests on 19 crystals other than halides to which it gave over 6 eV, HSE06 missed the measured gap, mostly an edge of absorption, by 0.65 eV on average, and was usually too narrow.", "The remaining notes are on the crystal's structure and ground state.", "The gap in r²SCAN is typically 20 to 30% too narrow, by our tests.", "r²SCAN can choose the wrong magnetic order, or give one to a crystal that really has none."], "caution": "The crystal's structure or ground state is in some doubt; see the notes after the results.", "structure": {"cell": {"a": 5.493, "c": 8.968}, "sites": [["Cs", "1a", 0, 0, 0], ["Gd", "1b", 0, 0, 0.5], ["Se", "2d", "1/3", "2/3", 0.279], ["O", "2d", "1/3", "2/3", 0.0988], ["O", "6g", 0.0835, 0.3618, 0.3438]], "relaxed_in": "r²SCAN", "starting_structure": "a guess, made by putting other elements into another crystal's structure, and relaxing or resizing it with learned potentials"}, "values": {"refractive_index_at_long_wavelengths": 1.62, "electronic_permittivity": 2.63, "refractive_index_at_589_nm": 1.64, "refractive_index_at_589_nm_by_polarisation": {"across c": 1.63, "along c": 1.65}, "birefringence_at_long_wavelengths": 0.021, "birefringence_at_589_nm": 0.022, "abbe_number": 53, "onset_of_direct_absorption_at_1_per_μm_eV": 6.46, "onset_above_band_gap_eV": 0.27, "onset_of_direct_absorption_at_10_per_μm_eV": 7.04, "direct_absorption_at_589_nm_per_μm": 0, "efficiency_of_an_ideal_solar_cell_0.5_μm_thick_by_direct_absorption_percent": 0.0}, "ground_state": {"method": "r²SCAN", "program": "dft", "energy_above_hull_meV_per_atom": 0, "magnetic_order": "ferromagnetic", "kind_of_order_is_decided_in_this_method": false}, "notes_on_the_results": {"notes": ["Every transition is moved up by 1.28 eV, which makes the least direct gap 6.19 eV, as in HSE06. That is also its band gap.", "The transition across r²SCAN's least direct gap, at Γ, is forbidden or nearly so: its Kane energy 2|p|²/m is under 0.01 eV. The first transition at that point whose mean Kane energy is 1 eV or more lies 0.78 eV higher.", "The polarisations' onsets lie close together: their spread, from where one reaches 1 per μm to where all do, is 0.03 eV.", "Up to 13 eV, the mean ε₂, smoothed by 0.1 eV, has peaks of 2.8 at 8.3 eV, 3.1 at 10.5 eV and 2.8 at 11.8 eV.", "The remaining notes are on the crystal's structure and ground state.", "The magnetic order is undecided, since the lowest states are too close to rank with confidence."]}, "run_times": {"this_property": ["HSE06 single point with band energies (12 atoms, 24 k-points, bands at 1 k-point, spin-polarised): 32 s on 16 vCPUs (Intel Xeon).", "r²SCAN single point with independent-particle optics (12 atoms, 192 k-points, 115 bands, k·p interpolation between the k-points, spin-polarised): 45 s on 16 vCPUs (Intel Xeon).", "r²SCAN single point with independent-particle optics (12 atoms, 192 k-points, 1 k-point for the optics, 40 empty bands, spin-polarised): 34 s on 16 vCPUs (Intel Xeon).", "Together these used 30 vCPU-minutes."]}}